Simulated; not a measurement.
{"formula": "CdGa4P4S", "space_group": "R3m", "property": "relaxed structure and formation energy", "method": {"name": "r²SCAN", "program": "dft", "known_error": "On compounds other than oxides and halides in our tests, it missed measured formation enthalpies by 0.06 eV per atom and volumes by 1.6% on average. Its competing phases and elements may have used one too. Put on one zero, their energies agreed within 0.13 meV per atom in nine of ten, but about one magnetic run in fifty ended in another state."}, "notes": ["A learned potential took the relaxation's first steps, and DFT finished it. No distortion of lower symmetry was looked for, except any that an order of spins or orbitals brings, so the crystal may be unstable against one.", "The hull is built from a list of measured and predicted phases of these elements, in the same method. Most of those were relaxed by a learned potential and then loosely by DFT, which in a few left the potential's cell as it was.", "A label such as Ga1 counts that element's sites, in the structure's order.", "Our list of phases has no other structure of this formula, so none was compared.", "The gap in r²SCAN is typically 20 to 30% too narrow, by our tests."], "structure": {"cell": {"a": 3.885, "c": 48.454}, "sites": [["Cd", "3a", 0, 0, 0], ["Ga", "3a", 0, 0, 0.1969], ["Ga", "3a", 0, 0, 0.4007], ["Ga", "3a", 0, 0, 0.5947], ["Ga", "3a", 0, 0, 0.7988], ["P", "3a", 0, 0, 0.0516], ["P", "3a", 0, 0, 0.2459], ["P", "3a", 0, 0, 0.4497], ["P", "3a", 0, 0, 0.8478], ["S", "3a", 0, 0, 0.6421]], "relaxed_in": "r²SCAN", "before_relaxation": {"source": "a calculated one, made by putting other elements into a structure from the Materials Project or the Crystallography Open Database and relaxing it with the learned potential PET-OMat", "space_group": "R3m", "cell": {"a": 3.933, "c": 48.778}, "sites": [["Cd", "3a", 0, 0, 0], ["Ga", "3a", 0, 0, 0.197], ["Ga", "3a", 0, 0, 0.4006], ["Ga", "3a", 0, 0, 0.5949], ["Ga", "3a", 0, 0, 0.7988], ["P", "3a", 0, 0, 0.0515], ["P", "3a", 0, 0, 0.2462], ["P", "3a", 0, 0, 0.4497], ["P", "3a", 0, 0, 0.848], ["S", "3a", 0, 0, 0.6425]]}}, "values": {"formation_energy_eV_per_atom": -0.561, "energy_above_hull_meV_per_atom": 21, "cohesive_energy_eV_per_atom": 3.45, "band_gap_eV": 1.91, "gap_is_direct": true, "least_direct_gap_eV": 1.91, "density_g_per_cm3": 4.3, "volume_Å3_per_atom": 21.11, "magnetic_order": "none", "dimensions_of_bonding": 3, "is_polar": true, "nearest_neighbours_Å": {"Ga–S": 2.3, "Ga–P": 2.36, "Cd–P": 2.5}, "neighbours": {"Cd": "1 P at 2.50 Å and 3 S at 2.54 Å [CdPS₃ tetrahedron, angles 100 to 118°]", "Ga1, Ga2 and Ga4": "4 P at 2.37 Å [GaP₄ tetrahedron]", "Ga3": "1 S at 2.30 Å and 3 P at 2.36 Å [GaSP₃ tetrahedron]", "P1": "3 Ga at 2.37 Å and 1 Cd at 2.50 Å", "P2, P3 and P4": "4 Ga at 2.36 to 2.37 Å", "S": "1 Ga at 2.30 Å and 3 Cd at 2.54 Å"}, "shortest_distances_of_other_pairs_Å": {"Ga–Ga": 3.84, "Cd–Cd": 3.88, "Cd–Ga": 3.96}, "lowest_mixture_of_other_formulas": [{"formula": "GaP", "space_group": "F-43m", "share_of_atoms": 0.8, "formation_energy_eV_per_atom": -0.526, "structure_is_from": "the Materials Project"}, {"formula": "CdS", "space_group": "P6_3mc", "share_of_atoms": 0.2, "formation_energy_eV_per_atom": -0.81, "structure_is_from": "the Materials Project"}], "energy_above_that_mixture_meV_per_atom": 21}, "notes_on_the_results": {"notes": ["Through its 1 P and 3 S, Cd shares corners with 6 Cd (Cd–S–Cd 100°) and 6 Ga. Through their 4 P, Ga1 and Ga4 each share corners with 12 Ga (Ga–P–Ga 108 to 110°). Through its 4 P, Ga2 shares corners with 3 Cd and 9 Ga (Ga–P–Ga 109 to 110°). Through its 3 P and 1 S, Ga3 shares corners with 3 Cd and 9 Ga (Ga–P–Ga 108 to 110°).", "The formation energy is relative to hcp Cd, α-Ga, black P (measured enthalpies usually start from red P or else from white P, which lies higher) and orthorhombic S₈.", "No moments survive from a start with parallel spins.", "The band gap is direct, at Γ."]}, "run_times": {"relaxation_and_ground_state": ["The learned potential PET-MAD, first guess at the structure, which DFT may not use (10 atoms): 12 s on 4 vCPUs (AMD EPYC).", "r²SCAN single point, 2 runs (10 atoms): 11 s (49 k-points, spin-polarised) and 11 s (200 k-points) on 4 vCPUs (Intel Xeon 6975P-C).", "r²SCAN relaxation (10 atoms, 49 k-points, 4 steps): 12 s on 4 vCPUs (Intel Xeon 6975P-C).", "r²SCAN single point with band energies, 3 runs (10 atoms, 49 k-points): from 6 s (bands at 11 k-points) to 10 s (bands at 38 k-points) on 4 vCPUs, summing to 25 s.", "Together these used 4.7 vCPU-minutes."]}}